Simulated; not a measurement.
{"formula": "C14H11NO3S", "space_group": "P-1", "property": "electric field gradients and quadrupole couplings", "method": {"name": "r²SCAN+rVV10", "program": "dft", "known_error": "In our tests on 74 crystals, 83 quadrupole couplings of various elements lay typically 10% from the measured ones, and within 25% four times in five, though small ones can be far off."}, "notes": ["The gradients are for atoms at rest. Vzz is the tensor's principal value of largest size. A coupling is the size of eQVzz/h, for the isotope's tabulated quadrupole moment Q (Stone, IAEA, INDC(NDS)-0833, 2021). A site's number counts its element's sites in the structure's order.", "Our tests had no ²H, and no ¹⁴N in a molecule. Where water or a CH₃, NH₃ or NH₄ group turns, a measured coupling is an average, and can be far smaller.", "The remaining notes are on the crystal's structure and ground state.", "In a crystal of molecules, the gap in r²SCAN+rVV10 was typically 35 to 45% narrower than by G₀W₀ in our tests."], "caution": "Some of these results are doubtful; see the notes after them.", "values": {"sites": {"C1": {"Vzz_1e21_V_per_m2": -3.18, "asymmetry": 0.09}, "C2": {"Vzz_1e21_V_per_m2": 2.64, "asymmetry": 0.08}, "C3": {"Vzz_1e21_V_per_m2": 2.87, "asymmetry": 0.17}, "C4": {"Vzz_1e21_V_per_m2": 1.72, "asymmetry": 0.73}, "C5": {"Vzz_1e21_V_per_m2": 2.33, "asymmetry": 0.26}, "C6": {"Vzz_1e21_V_per_m2": 3.84, "asymmetry": 0.51}, "C7": {"Vzz_1e21_V_per_m2": 2.81, "asymmetry": 0.16}, "C8": {"Vzz_1e21_V_per_m2": 4.54, "asymmetry": 0.13}, "C9": {"Vzz_1e21_V_per_m2": 2.86, "asymmetry": 0.23}, "C10": {"Vzz_1e21_V_per_m2": 2.2, "asymmetry": 0.18}, "C11": {"Vzz_1e21_V_per_m2": -1.97, "asymmetry": 0.71}, "C12": {"Vzz_1e21_V_per_m2": 2.89, "asymmetry": 0.15}, "C13": {"Vzz_1e21_V_per_m2": 0.6, "asymmetry": 0.39}, "C14": {"Vzz_1e21_V_per_m2": -2.53, "asymmetry": 0.27}, "H1": {"Vzz_1e21_V_per_m2": 2.83, "asymmetry": 0.08, "isotope": "2H", "quadrupole_coupling_size_MHz": 0.196, "highest_NQR_line_MHz": 0.151}, "H2": {"Vzz_1e21_V_per_m2": 2.96, "asymmetry": 0.16, "isotope": "2H", "quadrupole_coupling_size_MHz": 0.205, "highest_NQR_line_MHz": 0.162}, "H3": {"Vzz_1e21_V_per_m2": 2.92, "asymmetry": 0.05, "isotope": "2H", "quadrupole_coupling_size_MHz": 0.201, "highest_NQR_line_MHz": 0.154}, "H4": {"Vzz_1e21_V_per_m2": 2.88, "asymmetry": 0.06, "isotope": "2H", "quadrupole_coupling_size_MHz": 0.199, "highest_NQR_line_MHz": 0.152}, "H5": {"Vzz_1e21_V_per_m2": 2.85, "asymmetry": 0.04, "isotope": "2H", "quadrupole_coupling_size_MHz": 0.197, "highest_NQR_line_MHz": 0.15}, "H6": {"Vzz_1e21_V_per_m2": 2.76, "asymmetry": 0.06, "isotope": "2H", "quadrupole_coupling_size_MHz": 0.191, "highest_NQR_line_MHz": 0.146}, "H7": {"Vzz_1e21_V_per_m2": 2.93, "asymmetry": 0.06, "isotope": "2H", "quadrupole_coupling_size_MHz": 0.203, "highest_NQR_line_MHz": 0.155}, "H8": {"Vzz_1e21_V_per_m2": 2.97, "asymmetry": 0.06, "isotope": "2H", "quadrupole_coupling_size_MHz": 0.205, "highest_NQR_line_MHz": 0.157}, "H9": {"Vzz_1e21_V_per_m2": 2.66, "asymmetry": 0.05, "isotope": "2H", "quadrupole_coupling_size_MHz": 0.184, "highest_NQR_line_MHz": 0.14}, "H10": {"Vzz_1e21_V_per_m2": 3.5, "asymmetry": 0.15, "isotope": "2H", "quadrupole_coupling_size_MHz": 0.242, "highest_NQR_line_MHz": 0.19}, "H11": {"Vzz_1e21_V_per_m2": 2.7, "asymmetry": 0.04, "isotope": "2H", "quadrupole_coupling_size_MHz": 0.187, "highest_NQR_line_MHz": 0.142}, "O1": {"Vzz_1e21_V_per_m2": -17.1, "asymmetry": 0.17, "isotope": "17O", "quadrupole_coupling_size_MHz": 10.6, "highest_NQR_line_MHz": 3.16}, "O2": {"Vzz_1e21_V_per_m2": -12.8, "asymmetry": 0.55, "isotope": "17O", "quadrupole_coupling_size_MHz": 7.95, "highest_NQR_line_MHz": 2.26}, "O3": {"Vzz_1e21_V_per_m2": 16.8, "asymmetry": 0.98, "isotope": "17O", "quadrupole_coupling_size_MHz": 10.4, "highest_NQR_line_MHz": 2.76}, "N": {"Vzz_1e21_V_per_m2": -6.14, "asymmetry": 0.31, "Vzz_axis": "at 88° to the line to its nearest atom, an H", "isotope": "14N", "quadrupole_coupling_size_MHz": 3.03, "highest_NQR_line_MHz": 2.51}, "S": {"Vzz_1e21_V_per_m2": 15.6, "asymmetry": 0.41, "isotope": "33S", "quadrupole_coupling_size_MHz": 26.1, "highest_NQR_line_MHz": 13.4}}}, "structure": {"cell": {"a": 6.591, "b": 7.912, "c": 11.845, "alpha": 78.74, "beta": 75.22, "gamma": 85.71}, "sites": [["C", "2i", 0.0183, 0.1664, 0.3716], ["C", "2i", 0.0226, 0.1121, 0.7279], ["C", "2i", 0.1571, 0.9054, 0.3096], ["C", "2i", 0.1663, 0.8513, 0.6619], ["C", "2i", 0.1811, 0.0453, 0.3606], ["C", "2i", 0.1822, 0.6011, 0.5794], ["C", "2i", 0.188, 0.9906, 0.7116], ["C", "2i", 0.2942, 0.491, 0.813], ["C", "2i", 0.3204, 0.7114, 0.6222], ["C", "2i", 0.3486, 0.7515, 0.0093], ["C", "2i", 0.3984, 0.3816, 0.8957], ["C", "2i", 0.3913, 0.6281, 0.1037], ["C", "2i", 0.4334, 0.6069, 0.7107], ["C", "2i", 0.4734, 0.1664, 0.0604], ["H", "2i", 0.0367, 0.2225, 0.7668], ["H", "2i", 0.1066, 0.3547, 0.4611], ["H", "2i", 0.194, 0.7794, 0.9933], ["H", "2i", 0.2816, 0.8073, 0.3003], ["H", "2i", 0.272, 0.5485, 0.1677], ["H", "2i", 0.3167, 0.0543, 0.395], ["H", "2i", 0.3323, 1.0085, 0.7355], ["H", "2i", 0.4597, 0.064, 0.1366], ["H", "2i", 0.4454, 0.4743, 0.3368], ["H", "2i", 0.4422, 0.3059, 0.5137], ["H", "2i", 0.4836, 0.3068, 0.2555], ["O", "2i", 0.1045, 0.4868, 0.8228], ["O", "2i", 0.2414, 0.4669, 0.5407], ["O", "2i", 0.4705, 0.7878, 0.518], ["N", "2i", 0.0035, 0.3163, 0.42], ["S", "2i", 0.2541, 0.2391, 0.0133]], "relaxed_in": "r²SCAN+rVV10", "starting_structure": "a measured one from the Crystallography Open Database"}, "ground_state": {"method": "r²SCAN+rVV10", "program": "dft", "energy_above_hull_meV_per_atom": 218, "magnetic_order": "none"}, "notes_on_the_results": {"notes": ["By Löwdin's projections, N's p orbital along the axis of Vzz holds 1.55 electrons, and the two across it 1.25 each on average. These counts move charge from anions to cations, so they compare only between sites with like neighbours, and to about 0.03 electron. In our tests such counts followed large changes of a gradient, but not always those of about 10%.", "Where the asymmetry is near 1, Vzz's sign and axis say little."]}, "run_times": {"this_property": ["r²SCAN+rVV10 single point with electric field gradients (60 atoms, 72 k-points): 28 s on 16 vCPUs (Intel Xeon).", "r²SCAN+rVV10 single point (60 atoms, 72 k-points): 47 s on 16 vCPUs (Intel Xeon).", "Together these used 20 vCPU-minutes."]}}